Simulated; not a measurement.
{"formula": "KGaBr3", "space_group": "P2_1/m", "property": "orbital make-up of the electronic states", "method": {"name": "r²SCAN+rVV10, with Löwdin's projections of the states", "program": "our DFT code", "known_error": "In our tests on 61 crystals, our DFT code and VASP agreed within 0.05 eV on a centre and 1 point on a share nine times in ten, but another choice of orbitals often changes a share by 10 to 60% of itself, and typically moves a centre by 0.1 eV, or by 0.3 for an early metal's d and 0.7 for a metal's p."}, "notes": ["Our DFT code projects the states on free atoms' orbitals, made orthogonal by Löwdin's method, and our own script averages over energy, so counts and shares are approximate.", "A shell's centre is the mean energy of the middle 80% of its filled states, over all its element's atoms, and its marks are the means around their 10% and 90% points. Its count includes its share of the bonds, so a formally empty shell has one too.", "Energies are from the valence-band top, and states are counted down to −17 eV. A shell may have gaps between its marks, so its centre is a mean and needn't be a level. Weight in a distant band can pull a mark far out, and the centre too.", "The shares of the highest filled and the lowest empty state are means over any states that are degenerate with them. Those within 0.3 eV can differ, since a flatter band nearby can outweigh that state.", "The rest of the states lies in shells that aren't named, such as most elements' outer s, or in no orbital, as between the atoms. Most metals' empty p shells aren't projected on, so their neighbours' counts and shares take in part of that weight.", "These states are calculated without spin–orbit coupling, which would split Br 4p.", "The remaining notes are on the crystal's structure and ground state.", "The gap of a halide in r²SCAN+rVV10 is typically 25 to 35% too narrow, by our tests."], "caution": "The crystal's structure or ground state is in some doubt; see the notes after the results.", "values": {"filled_shells": {"K 3p": {"electrons_per_atom": 6.0, "centre_eV": -12.19, "lower_mark_eV": -12.3, "upper_mark_eV": -12.1}, "Ga 4s": {"electrons_per_atom": 1.1, "centre_eV": -5.78, "lower_mark_eV": -12.2, "upper_mark_eV": -1.6}, "Ga 4p": {"electrons_per_atom": 1.6, "centre_eV": null, "lower_mark_eV": null, "upper_mark_eV": -0.7}, "Br 4p": {"electrons_per_atom": 5.4, "centre_eV": -1.54, "lower_mark_eV": -3.2, "upper_mark_eV": -0.6}}, "shares_within_0.3_eV_of_the_valence_band_top_percent": {"Br 4p": 68, "Ga 4p": 17, "Ga 4s": 11, "the rest": 3}, "shares_within_0.3_eV_of_the_conduction_band_bottom_percent": {"Ga 4s": 46, "Br 4p": 33, "Ga 4p": 5, "the rest": 15}, "shares_of_the_highest_filled_state_percent": {"Br 4p": 72, "Ga 4p": 16, "Ga 4s": 11, "the rest": 2}, "shares_of_the_lowest_empty_state_percent": {"Ga 4s": 43, "Br 4p": 28, "Ga 4p": 2, "the rest": 26}}, "structure": {"cell": {"a": 6.576, "b": 12.333, "c": 9, "beta": 94.37}, "sites": [["K", "2a", 0, 0, 0], ["K", "2d", 0.5, 0, 0.5], ["Ga", "2e", 0.0237, 0.25, 0.4832], ["Ga", "2e", 0.178, 0.25, 0.7384], ["Br", "2e", 0.6571, 0.25, 0.4666], ["Br", "2e", 0.9064, 0.25, 0.9019], ["Br", "4f", 0.0973, 0.0957, 0.3338], ["Br", "4f", 0.3804, 0.0964, 0.8204]], "relaxed_in": "r²SCAN+rVV10", "starting_structure": "a guess, made by putting other elements into another crystal's structure, and relaxing or resizing it with learned potentials"}, "ground_state": {"method": "r²SCAN+rVV10", "program": "our DFT code", "energy_above_hull_meV_per_atom": 31, "magnetic_order": "none"}, "notes_on_the_results": {"notes": ["Part of Ga 4p lies far down, among the s bands, which pull its lower mark down to −14.1 eV, and can pull its centre too, which comes out at −4.63 eV, so neither is given as a value.", "The highest energy at which K 3p holds most of the states is −12.01 eV, and the next band begins 5.90 eV above that.", "The remaining notes are on the crystal's structure and ground state.", "The crystal's relaxation moved far from the starting structure.", "The crystal lies 31 meV per atom above another structure of this formula, one from OQMD in space group P2_1/c."]}, "run_times": {"this_property": ["Our DFT code, r²SCAN+rVV10 single point with density of states (20 atoms, 36 k-points, 315-point k-mesh for the density of states): 79 s on 16 vCPUs (Intel Xeon)."]}}